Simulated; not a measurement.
{"formula": "CaB2C2", "space_group": "I4/mcm", "property": "point defect", "of": {"defect": "C on B's site"}, "method": {"name": "HSE06 supercell at one k-point, with the atoms held where r²SCAN left them after a search in PBEsol, and corrected for its size", "program": "VASP 6.6.1, with our DFT code for the band gap and the permittivities, and pydefect 0.10.1 for the correction", "known_error": "This sort of defect wasn't checked systematically, but donors' levels deeper than 0.1 eV were 0.3 eV from measured ones on average, and anion vacancies' 0.5 eV."}, "notes": ["Charges from +1 to −1 were calculated, in a supercell of 80 atoms whose images lie 10.6 Å apart. There, at one mean-value k-point, away from Γ, VASP relaxed eight defect structures with PBEsol, and then, with r²SCAN, the best at each charge that the defect held. A relaxation stops, often at its first step in the second functional, once it is predicted to gain under 4 meV more in the first or 8 meV in the second, and that gain is counted. One that runs out of steps may have up to 50 meV left. The size correction (after Kumagai and Oba) uses a static permittivity of 16 to 20 by axis.", "Only the nearest neighbours are listed, so longer bonds may be left out.", "A shallow level's depth isn't the hybrid's own, since the model takes its mass and permittivity from the study in r²SCAN."], "caution": "Some of these results are doubtful; see the notes after them.", "structure": {"cell": {"a": 5.346, "c": 7.391}, "sites": [["Ca", "4a", 0, 0, 0.25], ["B", "8h", 0.1385, 0.6385, 0], ["C", "8h", 0.3404, 0.8404, 0]], "relaxed_in": "r²SCAN", "starting_structure": "a calculated one from the Materials Project"}, "values": {"host_band_gap_eV": 1.0, "stable_charges": [1, 0], "transition_levels": [{"charges": "+1/0", "above_valence_band_eV": 0.97, "below_conduction_band_eV": 0.03, "kind": "shallow donor"}]}, "ground_state": {"method": "r²SCAN", "program": "our DFT code", "energy_above_hull_meV_per_atom": 0, "magnetic_order": "none"}, "notes_on_the_results": {"notes": ["VASP then ran HSE06 on two of the defect's structures and on the perfect cell, with the atoms held. Those are the states that were stable in r²SCAN or might become so, and the hybrid hasn't tested any other charge. The valence-band top is the perfect cell's highest level, moved by r²SCAN's step from its k-point to the true top, and the gap of 1.0 eV is HSE06's by our DFT code.", "As the Fermi level rises through the gap, the defect's charge goes from +1 to 0. (+1/0) is shallow: no deeper state of its electron was found, and a hydrogen-like model with a calculated band mass of 0.64 free-electron masses binds it by roughly 0.025 eV. No negative state was found to be stable in the gap.", "Counting from the valence-band top, the study from r²SCAN's energies, in the same gap, has (+1/0) shallow, about 0.025 eV from the conduction-band bottom by a hydrogen-like model.", "At a charge of +1, it has 3 C at 1.43 to 1.53 Å, where B had 3 C at 1.53 to 1.60 Å.", "In HSE06 some of the charge is in a band at a charge of 0, so that state is left out.", "At a charge of −1 the extra electrons spread widely from each of the search's usual starting structures that settled in PBEsol, whose conduction band lies too low. So four distorted starting structures were relaxed again at a k-point where that band lies 0.34 eV higher. None gave a settled structure with those electrons localised in the gap. A DX centre isn't ruled out.", "These further numbers aren't settled. A state at a charge of 0 isn't counted, since some of the charge is in a band. If it is counted, then by HSE06's own states, at +1 and 0, (+1/0) lies 0.05 eV inside the conduction band. The energy of so spread an electron depends on the cell. At its one k-point, the perfect crystal's lowest empty level lies 0.49 eV above the conduction-band bottom, and the electron gains up to 0.15 eV by exchange with itself.", "The remaining notes are on the crystal's structure and ground state.", "At its size, the gap in r²SCAN is typically 20 to 40% too narrow, by our tests, and can be under half the real one."]}, "run_times": {"this_property": ["Our DFT code, r²SCAN single point (10 atoms, 5×5×5 k-mesh): 6 s on 4 vCPUs (AMD EPYC).", "Our DFT code, HSE06 single point with band energies (10 atoms, 5×5×5 k-mesh, bands at 6 k-points): 40 s on 16 vCPUs (AMD EPYC).", "Our DFT code, r²SCAN single point with band energies (10 atoms, 6×6×6 k-mesh, bands at 4 k-points): 8 s on 4 vCPUs (AMD EPYC).", "Our DFT code, r²SCAN DFPT Γ-point phonons, permittivity and Born charges with their ground state (10 atoms, 192 k-points, 9×9×9 k-mesh for the density and further k-points of its own for the field's response): 22 s on 16 vCPUs (AMD EPYC).", "pydefect, finite-size charge corrections, 8 runs: 2 s each on 4 vCPUs (AMD EPYC), summing to 16 s.", "Its runs, timed or not, include those on the perfect crystal, and the semilocal search for the defect's structures."]}}